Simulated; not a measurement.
{"formula": "NiIr2", "space_group": "Cmcm", "property": "electric field gradients and quadrupole couplings", "method": {"name": "r²SCAN", "program": "our DFT code", "known_error": "These runs use our DFT code's usual PAW data, as the ground state did."}, "notes": ["The gradients are for atoms at rest. Vzz is the tensor's principal value of largest size. A coupling is the size of eQVzz/h, for the isotope's tabulated quadrupole moment Q (Stone, IAEA, INDC(NDS)-0833, 2021).", "Spin–orbit coupling is left out, which can move the gradients at and beside Ir. In our tests it moved some heavy elements' by next to nothing, and Bi's in Bi₂Se₃ by over half.", "The gradients are those of the magnetic state, whose order, uneven filling of the orbitals or slight distortion can give a site a gradient or an asymmetry that the structure's symmetry forbids. Where it makes a site's atoms differ, the largest is given. An NQR line leaves out the hyperfine field of that order, which would split it."], "caution": "Some of these results are doubtful; see the notes after them.", "structure": {"cell": {"a": 7.895, "b": 4.563, "c": 4.359}, "sites": [["Ni", "4c", 0, 0.1717, 0.25], ["Ir", "8g", 0.1635, 0.6745, 0.25]], "relaxed_in": "r²SCAN", "starting_structure": "a calculated one from the Alexandria database"}, "values": {"sites": {"Ni": {"Vzz_1e21_V_per_m2": 2.84, "asymmetry": 0.48, "isotope": "61Ni", "quadrupole_coupling_size_MHz": 11.1, "highest_NQR_line_MHz": 5.77}, "Ir": {"Vzz_1e21_V_per_m2": 4.39, "asymmetry": 0.77, "Vzz_axis": "at 39° to its shortest bond (to Ir)", "isotope": "191Ir", "quadrupole_coupling_size_MHz": 86.6, "highest_NQR_line_MHz": 47.4}}}, "ground_state": {"method": "r²SCAN", "program": "our DFT code", "energy_above_hull_meV_per_atom": 71, "magnetic_order": "antiferromagnetic", "kind_of_order_is_decided_in_this_method": false}, "notes_on_the_results": {"notes": ["By Löwdin's projections in our DFT code, Ir's d orbitals hold 7.89 electrons, and dxy + dx²−y² − (dxz + dyz)/2 − dz² is +0.08, with z along the axis of Vzz. These counts move charge from anions to cations, so they compare only between sites with like neighbours, and to about 0.03 electron. A positive imbalance makes Vzz more positive, but uneven p orbitals, which aren't counted, often outweigh it.", "The gradient at Ir is less sure than the known error says.", "The gradient at Ni is less sure than the known error says. In our repeats of gradients over 0.3 × 10²¹ V/m² that passed our other checks, our DFT code's and VASP's sizes differed by over a quarter at 17 of 48 sites of Ni, against 4% of the sites of most other elements.", "At Ni, a coarser mesh of k-points may change the gradient by up to a quarter, or by 0.04 × 10²¹ V/m² where it is small.", "The remaining notes are on the crystal's structure and ground state.", "Another structure of this formula, one from Alexandria in space group Immm, lies 64 meV per atom below the crystal.", "The magnetic order is undecided, since the lowest states are too close to rank with confidence. Only some starts reach its moments, and DFT often gives such a metal moments that the real one lacks, so this one's may not be real.", "Spin–orbit coupling takes the ground state's largest spin moment from 0.38 to 0.17 μB."]}, "run_times": {"this_property": ["Our DFT code, r²SCAN single point with electric field gradients (12 atoms, 1,188 k-points, spin-polarised): 53 s on 16 vCPUs (Intel Xeon).", "Our DFT code, r²SCAN single point with electric field gradients on a coarser k-mesh as a check (12 atoms, 576 k-points, spin-polarised): 48 s on 16 vCPUs (Intel Xeon).", "Our DFT code, r²SCAN single point (12 atoms, 576 k-points, spin-polarised): 34 s on 16 vCPUs (AMD EPYC).", "Together these used 36 vCPU-minutes."]}}